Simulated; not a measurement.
{"formula": "AgIn2SbTe2", "space_group": "I-4m2", "property": "second-order optical susceptibility", "method": {"name": "r²SCAN perturbation theory to third order, for the electrons at low frequency with the ions held, on the structure from r²SCAN+rVV10", "program": "The DFT code, with our own scripts for the figures over directions", "known_error": "The error of these figures isn't known, since our tests against measurement counted no such run."}, "notes": ["The response has local fields but no excitons, and keeps r²SCAN's own gap, which is about 0.1 eV on its k-mesh, though a mesh can miss the band edges.", "The remaining notes are on the crystal's structure and ground state.", "r²SCAN+rVV10 puts Cu's and Ag's filled d levels too high, so such a compound's gap is typically 0.6 to 1.1 eV too narrow, and can close.", "With spin–orbit coupling a gap in r²SCAN+rVV10 is usually too narrow, so it needn't be nearer the real one than the gap without."], "caution": "Some of these results are doubtful; see the notes after them.", "structure": {"cell": {"a": 4.562, "c": 19.532}, "sites": [["Ag", "2a", 0, 0, 0], ["In", "4e", 0, 0, 0.3338], ["Sb", "2c", 0, 0.5, 0.25], ["Te", "4f", 0, 0.5, 0.5804]], "relaxed_in": "r²SCAN+rVV10", "starting_structure": "a calculated one, made by putting other elements into a structure from the Materials Project or the Crystallography Open Database and relaxing it with the learned potential PET-OMat"}, "values": {"powder_d_pm_per_V": null, "largest_d_with_pump_and_harmonic_polarised_alike_pm_per_V": null}, "ground_state": {"method": "r²SCAN+rVV10", "program": "dft", "energy_above_hull_meV_per_atom": 17, "magnetic_order": "none"}, "notes_on_the_results": {"notes": ["This run failed a check, so its figures are only in these notes, as calculated, and aren't given as values. In r²SCAN+rVV10 the gap is only 0.12 eV, which is too small for us to rely on a response of third order. In r²SCAN+rVV10 the least direct gap is only 0.12 eV, which is too small for us to rely on a response of third order.", "d = χ⁽²⁾/2 in pm/V, with x, y and z along a, b and c: d₃₁ = +709, and symmetry gives the rest.", "Kurtz and Perry's root mean square over orientations, as for a powder, is 599 pm/V. With the pump and its harmonic polarised alike, d reaches 819 pm/V, at θ = 55° from z and φ = 0° from x.", "The electrons' refractive index at low frequency is 3.634 for light polarised across c and 3.503 along it. Miller's ratio, the powder's d over the cube of the mean susceptibility of 11.9, is 0.356 pm/V. The run bounds its own numerical error at 0.84 pm/V in an entry of d.", "Spin–orbit coupling, which this response leaves out, closes the crystal's calculated gap, and if it closes the real one these values don't hold."]}, "run_times": {"this_property": ["r²SCAN DFPT Raman tensors and χ⁽²⁾ with their ground state (6 atoms, 5×5×5 k-mesh, 10×10×10 k-mesh for the density and further k-points of its own for the field's response): 12 min on 16 vCPUs (AMD EPYC)."]}}